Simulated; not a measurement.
{"formula": "Bi2Cu2ZrO4Se2", "space_group": "I4/mmm", "property": "effective masses", "method": {"name": "r²SCAN without spin–orbit coupling or phonons, as the bare bands' conductivity masses, averaged over each edge's carriers at 300 K", "program": "The DFT code and BoltzTraP2 26.3.1", "known_error": "Without spin–orbit coupling, masses in compounds of Tl, Pb, Bi, Po or At can be far off, and in our tests on two lead chalcogenides were about four times the measured ones or more."}, "notes": ["A carrier's mass is the harmonic mean over directions.", "The distance to the next band is the least at one k-point, among the states within 0.1 eV of the edge.", "Spin–orbit coupling on its heavy atoms can change the masses markedly.", "Coordinates of k are in the reciprocal axes of the conventional cell.", "The remaining notes are on the crystal's structure and ground state.", "r²SCAN binds monovalent Cu in oxides too weakly against divalent Cu and the metal, by about 0.1 eV for each Cu atom in our test against measurement. So it makes Cu₂O unstable against CuO and Cu, though the real one is stable.", "The ground state's two gaps alone don't show whether spin–orbit coupling has inverted the bands.", "r²SCAN puts Cu's and Ag's filled d levels too high, so such a compound's gap is typically 0.8 to 1.5 eV too narrow, and can close.", "With spin–orbit coupling a gap in r²SCAN is usually too narrow, unless the bands are inverted, so it needn't be nearer the real one than the gap without."], "structure": {"cell": {"a": 3.771, "c": 23.832}, "sites": [["Bi", "4e", 0, 0, 0.3927], ["Cu", "4d", 0, 0.5, 0.25], ["Zr", "2a", 0, 0, 0], ["O", "8g", 0, 0.5, 0.0522], ["Se", "4e", 0, 0, 0.1815]], "relaxed_in": "r²SCAN", "starting_structure": "a calculated one from the Alexandria database"}, "values": {"electron_mass_mₑ": 0.23, "electron_masses_by_direction_mₑ": {"in the ab plane": 0.18, "along c": 0.51}, "electron_density_of_states_mass_mₑ": 0.24, "effective_density_of_conduction_states_at_300_K_per_cm3": 3e+18, "conduction_bottom_at": "Γ", "distance_to_the_next_conduction_band_eV": 0.84, "hole_mass_mₑ": 0.9, "hole_masses_by_direction_mₑ": {"in the ab plane": 0.87, "along c": 0.98}, "hole_density_of_states_mass_mₑ": 3.0, "effective_density_of_valence_states_at_300_K_per_cm3": 1.3e+20, "valence_top_at": "near k = (0.18, 0.16, 1)", "distance_to_the_next_valence_band_eV": 0.4}, "ground_state": {"method": "r²SCAN", "program": "dft", "energy_above_hull_meV_per_atom": 52, "magnetic_order": "none"}, "run_times": {"this_property": ["r²SCAN single point with band energies, 2 runs (11 atoms, 128 k-points): 9 s (bands at 1 k-point) and 15 s (bands at 45 k-points) on 4 vCPUs (Intel Xeon).", "r²SCAN single point with band energies, 5 runs (11 atoms, 128 k-points): from 11 s (bands at 170 k-points) to 35 s (bands at 320 k-points) on 16 vCPUs (Intel Xeon), summing to 1.7 min.", "BoltzTraP2, band interpolation and Boltzmann transport (11 atoms, 3 bands, 693 irreducible k-points): 18 s on 4 vCPUs (AMD EPYC).", "Together these used 30 vCPU-minutes."]}}